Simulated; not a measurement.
{"formula": "Ba2Bi2O2Se3", "space_group": "C2/m", "property": "Seebeck coefficient against doping and temperature", "of": {"carriers": "holes"}, "method": {"name": "Boltzmann equation at a constant relaxation time, on r²SCAN's bands with spin–orbit coupling and without rVV10", "program": "The DFT code and BoltzTraP2 26.3.1", "known_error": "In our only tests with gaps over 1 eV in r²SCAN, on three oxides and TiCoSb, whose gaps reach 2.2 eV, it fell short of all 14 measured coefficients, typically by a third. Our checks add no k-points between the lines that a note describes, so a value can occasionally be off by several times what they show, above all where many bands cross near an edge, as in a supercell."}, "notes": ["Each mass is that of one parabolic band with as many holes and the same conductivity or Seebeck coefficient. Those are of the holes alone, and count the undoped crystal's own among them.", "The values without an axis are for grains of all orientations side by side. In so low a symmetry the axes are the conductivity's principal ones, which are found anew at each doping and temperature.", "While one sign of carrier conducts, the coefficient depends on how the relaxation time changes with energy, and not on its length. The second set of values has scattering in proportion to the density of states, which in doped crystals missed measurements by more, nearly always falling short, and sometimes had the wrong sign.", "The highest power factor is sought among the dopings of 10¹⁷ to 10²¹ per cm³ that give the coefficient the carriers' own sign, and leave the Fermi level within 0.5 eV of the gap.", "Doping only moves the Fermi level in the static crystal's bands, which is crude at 10²¹ per cm³. Phonon drag and polarons are left out, and whether the crystal can be so doped or so heated isn't calculated.", "The remaining notes are on the crystal's structure and ground state.", "Without spin–orbit coupling, the gap in r²SCAN+rVV10 of a compound of Pb, Bi or Po can be far wider than the real one, as it is in PbTe and Bi₂Te₃.", "With spin–orbit coupling a gap in r²SCAN+rVV10 is usually too narrow, so it needn't be nearer the real one than the gap without."], "caution": "Some of these results are doubtful; see the notes after them.", "structure": {"cell": {"a": 13.905, "b": 4.18, "c": 9.781, "beta": 123.6}, "sites": [["Ba", "4i", 0.0989, 0, 0.3963], ["Bi", "4i", 0.3135, 0, 0.8668], ["O", "4i", 0.3138, 0, 0.6543], ["Se", "2a", 0, 0, 0], ["Se", "4i", 0.3611, 0, 0.2709]], "relaxed_in": "r²SCAN+rVV10", "starting_structure": "a measured one from the Crystallography Open Database"}, "values": {"net_doping_per_cm3": [1e+18, 1e+19, 1e+20, 1e+21], "seebeck_coefficient_microvolt_per_K": {"300 K": [480, 290, 138, 45], "600 K": [605, 408, 224, 81], "900 K": [649, 469, 277, 108]}, "seebeck_coefficient_with_scattering_by_density_of_states_microvolt_per_K": {"300 K": [385, 196, 69, 9], "600 K": [504, 309, 136, 28], "900 K": [562, 378, 191, 49]}, "seebeck_coefficient_by_axis_microvolt_per_K": {"best conducting": {"300 K": [473, 284, 134, 44], "600 K": [599, 402, 219, 79], "900 K": [661, 465, 272, 104]}, "second": {"300 K": [494, 303, 145, 48], "600 K": [616, 419, 232, 85], "900 K": [633, 478, 285, 113]}, "third": {"300 K": [471, 282, 131, 41], "600 K": [594, 398, 214, 74], "900 K": [655, 460, 268, 101]}}, "conductivity_over_relaxation_time_1e18_per_ohm_m_s": {"300 K": [0.052, 0.51, 5.0, 38], "600 K": [0.047, 0.47, 4.5, 35], "900 K": [0.042, 0.41, 4.0, 32]}, "conductivity_over_relaxation_time_by_axis_1e18_per_ohm_m_s": {"best conducting": {"300 K": [0.082, 0.81, 7.6, 54], "600 K": [0.071, 0.7, 6.7, 50], "900 K": [0.061, 0.6, 5.8, 45]}, "second": {"300 K": [0.052, 0.52, 5.5, 47], "600 K": [0.052, 0.52, 5.2, 44], "900 K": [0.05, 0.48, 4.7, 39]}, "third": {"300 K": [0.021, 0.21, 1.9, 13], "600 K": [0.018, 0.18, 1.7, 12], "900 K": [0.015, 0.15, 1.4, 11]}}, "undoped_seebeck_coefficient_microvolt_per_K": {"600 K": 33, "900 K": 19}, "undoped_seebeck_coefficient_with_scattering_by_density_of_states_microvolt_per_K": {"600 K": 431, "900 K": 119}, "undoped_seebeck_coefficient_by_axis_microvolt_per_K": {"best conducting": {"600 K": -507, "900 K": -351}, "second": {"600 K": 1068, "900 K": 791}, "third": {"600 K": 941, "900 K": 714}}, "undoped_conductivity_over_relaxation_time_1e18_per_ohm_m_s": {"600 K": 0.0001, "900 K": 0.0084}, "undoped_conductivity_over_relaxation_time_by_axis_1e18_per_ohm_m_s": {"best conducting": {"600 K": 0.0002, "900 K": 0.017}, "second": {"600 K": 8.4e-05, "900 K": 0.0065}, "third": {"600 K": 2.3e-05, "900 K": 0.0017}}, "undoped_carriers_of_each_sign_per_cm3": {"600 K": 1100000000000000.0, "900 K": 1e+17}, "fermi_level_below_the_valence_band_top_eV": {"300 K": [-0.07, 0.0, 0.08, 0.27], "600 K": [-0.21, -0.09, 0.04, 0.26], "900 K": [-0.39, -0.21, -0.02, 0.23]}, "conductivity_mass_in_electron_masses": {"300 K": [0.55, 0.55, 0.56, 0.74], "600 K": [0.6, 0.6, 0.62, 0.8], "900 K": [0.69, 0.69, 0.71, 0.89]}, "seebeck_mass_in_electron_masses": {"300 K": [0.9, 0.94, 1.2, 1.5], "600 K": [1.2, 1.2, 1.3, 1.4], "900 K": [1.3, 1.3, 1.3, 1.3]}, "highest_power_factor_over_relaxation_time_1e10_W_per_m_K2_s": {"300 K": 9.9, "600 K": 28, "900 K": 43}, "doping_at_that_power_factor_per_cm3": {"300 K": 2e+20, "600 K": 4e+20, "900 K": 5e+20}, "seebeck_coefficient_at_that_power_factor_microvolt_per_K": {"300 K": 103, "600 K": 136, "900 K": 160}, "gap_of_these_bands_eV": 1.19}, "ground_state": {"method": "r²SCAN+rVV10", "program": "dft", "energy_above_hull_meV_per_atom": 0, "magnetic_order": "none"}, "notes_on_the_results": {"notes": ["The undoped crystal's own electrons and holes change the coefficient by 10 μV/K or more up to 10¹⁸ per cm³ at 900 K, and the second set's often at heavier doping and lower temperature too. Those values hang on the gap, and on giving electrons and holes the same relaxation time. r²SCAN usually makes a gap too narrow. HSE06 gives these bands a gap of 1.42 eV.", "The bands have a gap of 1.19 eV, against a gap of 1.64 eV without spin–orbit coupling.", "Within 0.3 eV of their top, the valence bands have maxima at the zone-boundary point k = (1, 0, 0) (one valley) and at a point near k = (0, 0.25, 0.5) (2 valleys, 0.06 eV lower). Here k is in the reciprocal axes of the conventional cell. Valleys with a barrier of under 15 meV between them count as one. Where two bands cross, the interpolation can make the crossing look like a valley.", "The sums count the calculated bands' states within 1.2 eV of the band edges, with BoltzTraP2's limit on the Fermi function's argument (fd._FD_XMAX) set to 60. For the second set, our script finds the mean squared velocity at each energy in bins of 0.005 meV, on up to eight randomly shifted k-meshes.", "BoltzTraP2 interpolated the bands from 1,049 k-points that symmetry leaves distinct, and misses further points near the edges by about 1 meV. The crystal's lattice planes lie up to 8.1 Å apart, so each k-point near a band edge was put on a line of 12 across the zone, at right angles to those planes. As a check, the sums were repeated with lines of half as many, and with a Fourier series that is smoother from one line to the next, each time with other random shifts. That changes the given tables of Seebeck coefficients and conductivities by 1% or less, with a coefficient's size taken as at least 86 μV/K and at most 500.", "The undoped values hang on the gap, and the coefficient above all on the assumption that electrons and holes have the same relaxation time. At 600 K they hold only for a perfect crystal, since a real one's defects can outnumber so few carriers. At 300 K so few carriers cross the gap that they aren't given.", "The remaining notes are on the crystal's structure and ground state.", "The crystal's relaxation began in space group P2_1/c with 18 atoms in the primitive cell, and ended within 0.03 Å of the higher symmetry of space group C2/m."]}, "run_times": {"this_property": ["r²SCAN single point, 2 runs (9 atoms): 18 s (48 k-points) and 18 s (180 k-points) on 4 vCPUs.", "r²SCAN single point with band energies, 2 runs (9 atoms, 48 k-points): 11 s (bands at 20 k-points) and 25 s (bands at 90 k-points) on 4 vCPUs (AMD EPYC).", "r²SCAN+SOC single point with band energies, 3 runs (9 atoms, 48 k-points): from 16 s (bands at 55 k-points) to 50 s (bands at 257 k-points) on 16 vCPUs (AMD EPYC), summing to 1.7 min.", "r²SCAN+SOC single point with band energies, 3 runs (9 atoms, 48 k-points, bands at 202 k-points): 73 to 87 s each on 16 vCPUs (Intel Xeon), summing to 4.1 min.", "BoltzTraP2, band interpolation and Boltzmann transport, 3 runs (9 atoms, 6 bands): from 11 s (1,049 irreducible k-points) to 13 s (814 irreducible k-points) on 4 vCPUs (AMD EPYC), summing to 36 s.", "BoltzTraP2, band interpolation and search for valleys (9 atoms, 6 bands, 449 irreducible k-points): 4 s on 4 vCPUs (AMD EPYC).", "Together these used 1.7 vCPU-hours."]}}